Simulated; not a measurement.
{"formula": "BaNi9As5", "space_group": "P6_3/mmc", "property": "dilute substitutional solute", "of": {"solute": "Y"}, "method": {"name": "r²SCAN supercell, relaxed in a fixed cell and corrected for its strain", "program": "dft", "known_error": "In pure non-magnetic metals, plain r²SCAN missed 22 measured heats of solution by 0.13 eV on average and up to 0.5, 32 changes of volume by 0.6 Å³ and up to 3.8, with transition metals' the worst, and 18 bindings with a vacancy by 0.07 eV and up to 0.2, and all three heats at saturation were 0.3 to 0.7 eV too high; no compound was checked."}, "notes": ["One atom of Y took the place of one of Ba or Ni or As in a supercell of 90 atoms that repeats every 11.2 Å, and the atoms were relaxed in the fixed cell. Each of five unlike sites was calculated.", "An element's sites are numbered in the order in which the structure lists them."], "values": {"replaces": "Ba", "heat_of_solution_from_its_element_eV": -2.43, "chemical_potential_of_the_replaced_atom_for_that_heat_from_its_element_eV": -3.53, "heat_of_solution_at_saturation_eV": 0.79, "change_of_volume_Å3_per_solute_atom": -5.6}, "structure": {"cell": {"a": 6.7, "c": 11.204}, "sites": [["Ba", "2a", 0, 0, 0], ["Ni", "6h", 0.2089, 0.4178, 0.25], ["Ni", "12k", 0.4645, 0.929, 0.6069], ["As", "4f", "1/3", "2/3", 0.0603], ["As", "6h", 0.8272, 0.6544, 0.25]], "relaxed_in": "r²SCAN", "starting_structure": "a calculated one from the Materials Project"}, "ground_state": {"method": "r²SCAN", "program": "dft", "energy_above_hull_meV_per_atom": 0, "magnetic_order": "none"}, "notes_on_the_results": {"notes": ["Its heat of solution on Ba is −2.43 eV, counted from hcp Y (space group P6_3/mmc, ferromagnetic in r²SCAN, unlike the real metal; the moments lower that metal by about 40 meV per Y atom), so dissolving it gives off heat. That is for the growth of the host that favours the solute most, with a chemical potential, counted from the element at 0 K, of −3.53 eV for Ba, in equilibrium with solid Ni₁₁As₈ from the Materials Project and solid Ni₁₂As₅ (structure by analogy). The heat would be 0.18 eV on Ni2, 0.63 eV on As2, 1.08 eV on As1 and 1.46 eV on Ni1, in the growth that favours each. So those differences needn't be site preferences. The Y prefers the site of Ba to that of Ni2 by 2.99 eV where the host is grown poorest in Ba, the site of Ba to that of Ni2 by 1.60 eV where it is poorest in Ni, and the site of Ba to that of Ni2 by 1.01 eV where it is poorest in As. At saturation the heat on Ba is 0.79 eV, with chemical potentials, counted from the elements at 0 K, of −3.22 eV for Y and −3.53 eV for Ba, in equilibrium with solid Ni₁₁As₈ from the Materials Project, solid Ni₁₂As₅ (structure by analogy) and solid Y₂Ni₁₂As₇ from the Materials Project. That heat depends on how stable solid Ni₁₂As₅ really is, for which only a predicted structure was used. The higher the heat at saturation, the less dissolves.", "With the Y on Ba, relaxing moves the nearest atoms: 12 As by 0.01 Å inwards on average; 18 Ni by 0.03 Å inwards on average. The Y ends 0.59 Å off the site, and as nearest neighbours has 11 Ni at 3.08 to 3.67 Å and 7 As at 3.18 to 3.69 Å. By the cell's stress and the host's bulk modulus, each atom of Y would shrink the crystal by 5.6 Å³, or 39% of a mean atom's volume. This state has no moments, and no run started with one on the solute.", "On Ni2 the Y would change the volume by +20.9 Å³, and has 5 Ni at 2.52 to 2.92 Å and 4 As at 2.76 Å. On As2 it would change the volume by +12.3 Å³, and has 6 Ni at 2.55 to 2.65 Å and 2 As at 3.01 Å. On As1 it would change the volume by +17.4 Å³, and has 9 Ni at 2.60 to 2.68 Å. On Ni1 it would change the volume by +25.5 Å³, and has 6 Ni at 2.57 to 2.72 Å and 4 As at 2.58 to 2.74 Å.", "No site between the atoms was calculated. Each cell was relaxed again after the Y had been pushed 0.3 Å off its place, so that no symmetry could hold it. That lowered the cell's energy by 0.05 eV for the lone Y on Ba and 0.03 eV for the lone Y on As2, and the results above are for those forms. A lower form may still have been missed. Zero-point motion and the entropy of vibrations are left out."]}, "run_times": {"this_property": ["Choice of a supercell: 1 s on 16 vCPUs (Intel Xeon).", "r²SCAN single point, 17 runs: from 36 s (30 atoms, 375 k-points) to 18 min (90 atoms, 5×5×5 k-mesh) on 16 vCPUs (Intel Xeon), summing to 2.0 h.", "r²SCAN relaxation in a fixed cell, 17 runs (90 atoms, 3×3×3 k-mesh): from 58 s (4 steps) to 7.6 min (5 steps) on 16 vCPUs, summing to 68 min.", "Together these used 49 vCPU-hours.", "Its runs, timed or not, include those on the perfect crystal, but not any shared ones behind its elements' energies and its competing phases."]}}